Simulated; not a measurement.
{"formula": "Sr6SeS5", "space_group": "C2/m", "property": "point defect", "of": {"defect": "N on Se's site"}, "method": {"name": "r²SCAN+rVV10 supercell at one k-point, searched from several starting structures in PBEsol, corrected for its size, and set against HSE06's band edges", "program": "VASP 6.6.1, with our DFT code for the band edges and the permittivity, and pydefect 0.10.1 for the correction", "known_error": "Twenty-four acceptors' levels were 0.26 eV from measured ones on average, and mostly too deep; formation energies were 0.5 eV off for Schottky and Frenkel pairs, nearly all in halides, and a like calculation of neutral oxygen vacancies was 0.8 eV off."}, "notes": ["Charges from +1 to −1 were calculated, in a supercell of 48 atoms whose images lie 11.3 Å apart. There, at one mean-value k-point, away from Γ, VASP relaxed ten defect structures with PBEsol, and then, with r²SCAN+rVV10, the best at each charge that the defect held. A relaxation stops, often at its first step in the second functional, once it is predicted to gain under 4 meV more in the first or 8 meV in the second, and that gain is counted. One that runs out of steps may have up to 50 meV left. The size correction (after Kumagai and Oba) uses a static permittivity of 10.3.", "Each charge's spin was chosen at a k-point that splits degenerate levels, and in PBEsol unless another came close there, so a higher one may be the true one. Only the nearest neighbours are listed, so longer bonds may be left out. HSE06 often makes so wide a gap too narrow, by a few tenths of an eV or, in the widest, by over 2 eV, so levels may lie further from one edge or both than is given, and one just inside the true gap may be missed. The edges' error also passes into the formation energies of charged states, and of those with a shallow or localised carrier.", "The remaining notes are on the crystal's structure and ground state.", "The gap in r²SCAN+rVV10 is typically 20 to 30% too narrow, by our tests."], "values": {"host_band_gap_eV": 3.35, "stable_charges": [1, 0, -1], "transition_levels": [{"charges": "+1/0", "above_valence_band_eV": 0.65, "below_conduction_band_eV": 2.71}, {"charges": "0/-1", "above_valence_band_eV": 1.7, "below_conduction_band_eV": 1.65}], "formation_energy_with_fermi_level_at_valence_band_top_eV": {"+1": 0.79, "0": 1.43, "-1": 3.13}, "formation_energy_with_fermi_level_in_mid_gap_eV": 1.43, "growth_for_these_energies": {"favours_the_defect": "most", "chemical_potentials_from_elements_at_0_K_eV": {"N": -1.03, "Se": -4.21}, "in_equilibrium_with": ["N₂ gas at 1000 K and 1 bar", "solid SrSe from the Materials Project", "solid Sr₂N from the Materials Project"]}, "unpaired_electrons": {"+1": 2, "0": 1, "-1": 0}, "capture_of_a_carrier": {"charge_before": -1, "captures": "hole", "zero_phonon_line_eV": 1.7, "relaxation_energy_eV": 0.76, "mean_phonon_energy_meV": 22, "huang_rhys_factor": 35.2, "classical_barrier_to_nonradiative_capture_eV": 0.29, "emission_peak_if_radiative_eV": 0.94, "emission_width_at_300_K_eV": 0.48}}, "structure": {"cell": {"a": 7.416, "b": 12.844, "c": 7.414, "beta": 109.48}, "sites": [["Sr", "4i", 0.2543, 0, 0.7466], ["Sr", "8j", 0.2464, 0.3306, 0.7477], ["Se", "2a", 0, 0, 0], ["S", "2d", 0, 0.5, 0.5], ["S", "4g", 0, 0.3333, 0], ["S", "4h", 0, 0.1659, 0.5]], "relaxed_in": "r²SCAN+rVV10", "starting_structure": "a calculated one from the Alexandria database"}, "ground_state": {"method": "r²SCAN+rVV10", "program": "our DFT code", "energy_above_hull_meV_per_atom": 4, "magnetic_order": "none"}, "notes_on_the_results": {"notes": ["Aligned by the mean electrostatic potential, HSE06's valence-band top lies 0.38 eV below r²SCAN+rVV10's, and its conduction-band bottom 0.21 eV above r²SCAN+rVV10's, whose gap is 2.76 eV with the supercell's settings. Unless it is said below, a deep level stays put while those edges move, so its depth changes by that edge's shift.", "At a charge of −1, it has 6 Sr at 2.74 Å, where Se had 6 Sr at 3.07 Å. At a charge of 0, with one unpaired electron and 94% of the atoms' spin on one N, it has 6 Sr at 2.90 Å, where Se had 6 Sr at 3.07 Å. At a charge of +1, with two unpaired electrons and 92% of the atoms' spin on one N, it has 6 Sr at 3.06 to 3.10 Å, where Se had 6 Sr at 3.07 Å.", "These energies put the crystal 4 meV per atom above its competing phases of other formulas, which is within the functional's error, so it is taken as level with them, which narrows the chemical potentials' range or fixes them.", "At a charge of −1 the defect can capture a hole from the valence-band top, which frees 1.70 eV. The atoms then move, by 3.7 amu^½ Å in mass-weighted distance, and give 0.76 eV to phonons, so the emission peaks at 0.94 eV. Of that relaxation, 0.24 eV is the correction for the cell's size, mostly for the ions' polarisation beyond it. The motion and its forces are only those within the cell. By the forces that set off that motion, the phonons' mean energy is 22 meV, and so the Huang–Rhys factor is 35. That makes the band 0.30 eV wide at half its height in the cold, and 0.48 eV at 300 K. The two states' parabolas cross 0.29 eV up, which is the classical barrier to capture without light. Any error in HSE06's gap passes into these energies. Stiff modes rule the phonons' mean energy, so the Huang–Rhys factor is a lower bound. In our tests in GaN, this method's emission peaks were 0.15 to 0.9 eV too low.", "N₂ is taken as no richer than at 1000 K and 1 bar, and all else is at 0 K. With the Fermi level less than 0.22 eV below the conduction-band bottom its energy is below zero, so it would form until it had pushed the Fermi level back."]}, "run_times": {"this_property": ["Our DFT code, r²SCAN single point, 2 runs (12 atoms): 9 s (3×3×3 k-mesh) and 21 s (5×5×5 k-mesh) on 4 vCPUs (AMD EPYC).", "Our DFT code, r²SCAN single point with band energies (12 atoms, 3×3×3 k-mesh, bands at 77 k-points): 9 s on 16 vCPUs (AMD EPYC).", "Our DFT code, r²SCAN single point with band energies, 2 runs (12 atoms, 3×3×3 k-mesh): 11 s (bands at 17 k-points) and 13 s (bands at 18 k-points) on 4 vCPUs (AMD EPYC).", "Our DFT code, HSE06 single point with band energies, 2 runs (12 atoms, 3×3×3 k-mesh): 45 s (bands at 3 k-points) and 54 s (bands at 1 k-point) on 16 vCPUs (AMD EPYC).", "Our DFT code, r²SCAN single point with band energies (12 atoms, 4×4×4 k-mesh, bands at 4 k-points): 11 s on 4 vCPUs (AMD EPYC).", "Our DFT code, r²SCAN DFPT Γ-point phonons, permittivity and Born charges with their ground state (12 atoms, 3×3×3 k-mesh, further k-points of its own for the field's response): 36 s on 16 vCPUs (AMD EPYC).", "pydefect, finite-size charge corrections, 10 runs: 2 s each on 4 vCPUs (Intel Xeon), summing to 20 s.", "Its runs, timed or not, include those on the perfect crystal, and any on an element, but not those behind its hull of competing phases."]}}